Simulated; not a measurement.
{"formula": "C13H20BNO2", "space_group": "P-1", "property": "band gap", "method": {"name": "HSE06, without phonons or spin–orbit coupling, but for the values that name the coupling", "program": "dft", "known_error": "In our tests on crystals of molecules or rare-gas atoms, HSE06's gap was 2 to 4.6 eV narrower than our G₀W₀'s and 3.8 narrower than one measured band gap, though 0.3 above one edge of absorption."}, "notes": ["Coordinates of k are in the reciprocal axes of the conventional cell."], "values": {"band_gap_eV": 5.07, "gap_type": "direct", "valence_top_at": "zone-boundary point k = (0.5, 0, −0.5)", "conduction_bottom_at": "zone-boundary point k = (0.5, 0, −0.5)", "least_direct_gap_eV": 5.07, "band_gap_with_spin_orbit_eV": 5.07}, "structure": {"cell": {"a": 8.874, "b": 9.204, "c": 9.288, "alpha": 63.64, "beta": 79.23, "gamma": 60.71}, "sites": [["C", "2i", 0.0258, 0.2592, 0.1639], ["C", "2i", 0.0333, 0.9888, 0.177], ["C", "2i", 0.0904, 0.1206, 0.1108], ["C", "2i", 0.0906, 1.0031, 0.7062], ["C", "2i", 0.0975, 0.7328, 0.7191], ["C", "2i", 0.1578, 0.863, 0.6543], ["C", "2i", 0.1625, 0.5049, 0.2919], ["C", "2i", 0.2095, 0.5146, 0.4361], ["C", "2i", 0.297, 0.8497, 0.5332], ["C", "2i", 0.3102, 0.4875, 0.1762], ["C", "2i", 0.4307, 0.2341, 0.8066], ["C", "2i", 0.4432, 0.0812, 0.7721], ["C", "2i", 0.4761, 0.3173, 0.2574], ["H", "2i", 0.0719, 0.3609, 0.1144], ["H", "2i", 0.0841, 0.8801, 0.1366], ["H", "2i", 0.0413, 0.6235, 0.2297], ["H", "2i", 0.1039, 0.5279, 0.5198], ["H", "2i", 0.1372, 0.1048, 0.6556], ["H", "2i", 0.148, 0.6248, 0.6775], ["H", "2i", 0.1424, 0.3841, 0.3332], ["H", "2i", 0.1851, 0.1154, 0.0183], ["H", "2i", 0.2243, 0.6386, 0.3941], ["H", "2i", 0.261, 0.8436, 0.4307], ["H", "2i", 0.2812, 0.4806, 0.0704], ["H", "2i", 0.3216, 0.9672, 0.4904], ["H", "2i", 0.3306, 0.6087, 0.1309], ["H", "2i", 0.3044, 0.2997, 0.8553], ["H", "2i", 0.3704, 0.0114, 0.8547], ["H", "2i", 0.4208, 0.0218, 0.2199], ["H", "2i", 0.4197, 0.699, 0.8273], ["H", "2i", 0.4469, 0.5688, 0.6388], ["H", "2i", 0.4574, 0.1954, 0.3052], ["H", "2i", 0.4673, 0.8125, 0.1094], ["B", "2i", 0.3838, 0.3403, 0.5314], ["O", "2i", 0.3717, 0.1697, 0.6142], ["O", "2i", 0.4481, 0.3599, 0.6542], ["N", "2i", 0.465, 0.6828, 0.6024]], "relaxed_in": "r²SCAN+rVV10", "starting_structure": "a measured one from the Crystallography Open Database"}, "ground_state": {"method": "r²SCAN+rVV10", "program": "dft", "energy_above_hull_meV_per_atom": 149, "band_gap_eV": 4.01, "magnetic_order": "none"}, "notes_on_the_results": {"notes": ["The valence bands are as high at the zone-boundary point k = (0, 0.5, 0.5), to within 0.01 eV.", "The conduction bands are as low at a point near k = (−0.23, 0.18, 0.52), to within 0.01 eV.", "Spin–orbit coupling doesn't change the gap in r²SCAN on this structure, and so is taken not to change HSE06's.", "The remaining notes are on the crystal's structure and ground state.", "Its volume ends 6% smaller than in the measured structure from which it began. The calculation leaves out thermal and zero-point expansion."]}, "run_times": {"this_property": ["HSE06 single point with band energies (74 atoms, 8 k-points, bands at 7 k-points): 28 s on 16 vCPUs (Intel Xeon).", "r²SCAN single point, 2 runs (74 atoms): 11 s (3×3×3 k-mesh) and 16 s (64 k-points) on 16 vCPUs.", "r²SCAN single point with band energies, 3 runs (74 atoms, 3×3×3 k-mesh): from 14 s (bands at 30 k-points) to 43 s (bands at 106 k-points) on 16 vCPUs, summing to 76 s.", "r²SCAN+SOC single point with band energies (74 atoms, 3×3×3 k-mesh, with a search for the band edges over many further k-points): 30 s on 16 vCPUs (AMD EPYC).", "Together these used 43 vCPU-minutes.", "Of these, the runs added for a study of the band edges with spin–orbit coupling (methods run: r²SCAN, r²SCAN+SOC) used 35 vCPU-minutes.", "A calculation may also rest on runs that weren't added for it."]}}